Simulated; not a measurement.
{"formula": "Ta2AuC", "space_group": "P6_3/mmc", "property": "optical response and colour of a metal", "method": {"name": "r²SCAN", "program": "dft", "known_error": "In our tests on 21 metals, its reflectance near 633 nm missed the measured one by 4 percentage points in the median, but by 19 to 28 in copper, TiN and AuAl₂, and in an earlier test by 38 in VN."}, "notes": ["The spectrum is that of independent particles, without local fields or spin–orbit coupling. The free electrons' damping isn't calculated, but taken as 0.1 eV. The transitions between bands are smeared by 0.1 eV, and their lifetimes, which would smooth peaks and dips, are left out.", "A reflectance is a flat surface's at normal incidence, and the colour is that of its mirror reflection in daylight. They and ε are means over polarisations. The film is free-standing and has that mean ε, and the sunlight is AM1.5G. The sphere is far smaller than the wavelength, and a value for a range is a mean over photon energy. The dip is the lowest clear local minimum from 390 to 750 nm, and its place is only rough.", "r²SCAN puts the filled d bands of Au too high, so any transitions from them begin too low, in a true metal by some tenths of an eV.", "The lowest plasmon is taken as the first energy at which ε₁ rises through zero with an ε₂ under 2, or under 5 if that zero is sharp. The strongest peak of energy loss can lie far higher. Over 8 eV ε₁ often grazes zero, so the plasmon can be many eV wide, and another zero could have counted. Its energy hasn't been tested against measurement."], "values": {"unscreened_plasma_energy_of_free_electrons_eV": 5.45, "least_unscreened_plasma_energy_over_polarisations_eV": 5.1, "polarisation_of_plasmon_and_onset": "none, as they are those of the mean ε", "lowest_plasmon_eV": 18.27, "interband_onset_eV": null, "reflectance_percent": {"450 nm": 45, "550 nm": 48, "633 nm": 54, "650 nm": 55}, "permittivity_at_633_nm": {"ε1": -0.06, "ε2": 21}, "dip_in_reflectance": {"wavelength_nm": 470, "reflectance_percent": 45}, "interband_ε2": {"0.5 eV": 22, "0.75 eV": 24, "1 eV": 22, "1.25 eV": 23, "1.5 eV": 22, "2 eV": 19, "3 eV": 18, "5 eV": 9.1}, "plasmonic_quality_−ε1/ε2_at_633_nm": 0.0, "colour_CIELAB": {"L*": 75, "a*": 4, "b*": 4, "C*": 6}, "sunlight_absorbed_by_an_opaque_piece_percent": 44, "daylight_through_a_10_nm_film_percent": 27, "width_of_hyperbolic_range_eV": 0.0, "absorption_of_a_small_sphere_in_water_um2_per_um3": {"400 to 700 nm": 13, "700 to 1350 nm": 5.7}, "mean_interband_ε2_from_800_to_2500_nm": 23}, "structure": {"cell": {"a": 3.14, "c": 13.8}, "sites": [["Ta", "4f", "1/3", "2/3", 0.5867], ["Au", "2c", "1/3", "2/3", 0.25], ["C", "2a", 0, 0, 0]], "relaxed_in": "r²SCAN", "starting_structure": "a calculated one, made by putting other elements into a structure from the Materials Project or the Crystallography Open Database and relaxing it with the learned potential PET-OMat"}, "ground_state": {"method": "r²SCAN", "program": "dft", "energy_above_hull_meV_per_atom": 33, "magnetic_order": "none"}, "notes_on_the_results": {"notes": ["The free electrons' plasma energy is 5.45 eV (5.6 across c and 5.1 along c). The mean ε₁ first rises through zero at 1.22 eV, but with an ε₂ of 24 that is too damped to count as a plasmon. The lowest zero that is sharp, or has little loss, is the plasmon at 18.27 eV.", "Up to 8 eV, the mean ε₂ of the transitions between bands has local peaks of 26 at 0.6 eV, 22 at 3.2 eV and 11 at 7.4 eV. It is already over 1 at 0.3 eV, the lowest energy that is looked at, so no onset is given. A clear window, in which it stays under 1 just above the plasmon, is looked for only where the plasmon lies under 5 eV.", "At 633 nm, by axis, ε is −1.5 + 21i across c and 2.9 + 20i along c. Depending on the polarisation, it reflects 56% across c and 52% along c, a contrast of 4 points.", "The absorption of a small sphere of it in water has no strong, clear peak between 0.5 and 5 eV, but rises to 42 μm² per μm³ by 5 eV. The sphere's plasmon needs ε₁ near −3.5 and a small ε₂.", "From 1.01 eV to 2.21 eV, ε₁ is negative for one polarisation and positive for another, and that is the widest of several such stretches. But to count as hyperbolic it has to be larger in size than ε₂ in both, and no such range is 0.05 eV wide. Within that stretch it comes nearest at 1.08 eV, where ε is −6.9 + 30i across c and 3.5 + 14i along c."]}, "run_times": {"this_property": ["r²SCAN single point with independent-particle optics (8 atoms, 784 k-points, 109 bands, k·p interpolation between the k-points): 74 s on 4 vCPUs (Intel Xeon)."]}}